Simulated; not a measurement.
{"formula": "SrMnBi2", "space_group": "I4/mmm", "property": "phonon-limited electrical resistivity", "method": {"name": "An attempt at harmonic phonons and their coupling to each spin's electrons by linear response in PBEsol, without spin–orbit coupling, and then at the Boltzmann equation with the spins held as they came out, whose result our own script scales to the converged plasma energies", "program": "dft"}, "notes": ["Magnons and disorder of the spins are left out. They add to the resistivity and mix the two spins' currents, the more so the nearer the ordering temperature is, which isn't calculated here. Spin–orbit coupling, which mixes the spins, is left out too, and may matter with Bi.", "The second relaxation and the linear response have no dispersion forces.", "These numbers are for spins that are held in order, which can itself make directions differ. If the real crystal orders only below 300 K, or not at all, then at 300 K its current isn't polarised, and any disordered moments may scatter more than the phonons do.", "It's in PBEsol since we don't run r²SCAN's linear response on magnets.", "The remaining notes are on the crystal's structure and ground state.", "A real form can lie above another if it is made at high pressure or temperature. DFT can also misrank two forms, as r²SCAN puts rutile above anatase, and hcp Co above bcc.", "r²SCAN+rVV10 can give a metal moments that are too large, or that the real one lacks, and can choose the wrong order."], "caution": "Some of these results are doubtful; see the notes after them.", "values": {"resistivity_300K_microohm_cm": null}, "structure": {"cell": {"a": 4.54, "c": 23.213}, "sites": [["Sr", "4e", 0, 0, 0.1147], ["Mn", "4d", 0, 0.5, 0.25], ["Bi", "4c", 0, 0.5, 0], ["Bi", "4e", 0, 0, 0.3243]], "relaxed_in": "r²SCAN+rVV10", "starting_structure": "a measured one from the Crystallography Open Database"}, "measured": ["The measured Néel temperature is 295 K, by neutron diffraction, on a single crystal (Guo et al., arXiv:1311.0308, 2013)."], "ground_state": {"method": "r²SCAN+rVV10", "program": "dft", "energy_above_hull_meV_per_atom": 12, "magnetic_order": "antiferromagnetic"}, "notes_on_the_results": {"notes": ["No value is given. Its Fermi surface has features that are too fine for the mesh. There were 3 runs, in which the phonons' mesh, the k-points and the Fermi surface's mesh stood for supercells of the following widths. At 14, 27 and 81 Å, some phonons came out imaginary between the calculated wavevectors. At 19, 39 and 117 Å, the Fermi surface wasn't well resolved. At 19, 39 and 156 Å, the same happened. No larger mesh was tried, by our limits on a calculation's memory and time.", "The run's numbers follow all the same. They may be far off.", "The DFT code relaxed the crystal again in PBEsol, starting from the ground state's magnetic order, where its volume is 5.1% smaller, its cell's proportions change by 3% and its atoms move by up to 0.10 Å. The moments within its atoms' spheres are 12% below the ground state's. Linear response gave its harmonic phonons and their coupling to each spin's electrons, on a mesh that stands for a supercell 19 Å wide.", "With the spins held as they came out, the Boltzmann equation gives a perfect crystal 50.6 μΩ cm from phonons at 300 K, as the inverse of its mean conductivity. It is 34.0 in the plane of a and b, and 2179 along c. The mean free path, weighted by the current, is 8.42 nm.", "Carriers, in PBEsol: those of each spin have a plasma energy of 2.42 eV and 0.12 states per eV per atom, with λ = 0.29 and λ_tr = 0.54. λ_tr counts each collision by how much it turns the current.", "The two spins conduct alike along every direction, so the current isn't polarised.", "By Drude's formula, the resistivity is scaled from the plasma energies on the Fermi surface's mesh to the converged ones. On half as many points along each axis of that mesh, it differs by up to 13%. For a spin that carries much of the current, the density of states on the mesh for the Fermi surface is 12% below the converged one, so λ is probably about as much too low. These numbers are from the run at 19, 39 and 156 Å. The phonons were calculated directly at none of the wavevectors that would double the primitive cell, so an instability there could be missed.", "The remaining notes are on the crystal's structure and ground state.", "The crystal lies 12 meV per atom above another structure of this formula, one from the Materials Project in space group I4/mmm too but with its atoms arranged differently."], "on_the_method": {"known_error": "It leaves out magnons and disorder of the spins, and in our tests it gave 0.24 to 0.79 times the measured resistivities of seven magnets that are ordered at 300 K, and Fe's current a polarisation of 21%, against 77% measured in a film (arXiv:2412.20531). Those runs had passed the checks that this one failed."}}, "run_times": {"this_property": ["PBEsol single point, 2 runs (8 atoms, spin-polarised): 12 s (49 k-points) and 35 s (512 k-points) on 4 vCPUs (AMD EPYC).", "PBEsol relaxation (8 atoms, 243 k-points, spin-polarised, 6 steps): 14 s on 16 vCPUs (AMD EPYC).", "PBEsol DFPT electron–phonon coupling with its ground state and Boltzmann resistivity, stopped early after an imaginary phonon (8 atoms, 72 k-points, 9-point q-mesh, spin-polarised): 20 min on 60 vCPUs (Intel Xeon).", "PBEsol DFPT electron–phonon coupling with its ground state and Boltzmann resistivity, 2 runs (8 atoms, 200 k-points, 25-point q-mesh, spin-polarised): 75 min (12,800-point fine k- and q-mesh) and 78 min (5,400-point fine k- and q-mesh) on 60 vCPUs (Intel Xeon).", "Together these used 174 vCPU-hours."]}}